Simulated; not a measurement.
{"formula": "SrZn2Ga6", "space_group": "P4/mmm", "property": "optical response and colour of a metal", "method": {"name": "r²SCAN", "program": "dft", "known_error": "In our tests on 21 metals, its reflectance near 633 nm missed the measured one by 4 percentage points in the median, but by 19 to 28 in copper, TiN and AuAl₂, and in an earlier test by 38 in VN."}, "notes": ["The spectrum is that of independent particles, without local fields or spin–orbit coupling. The free electrons' damping isn't calculated, but taken as 0.1 eV. The transitions between bands are smeared by 0.1 eV, and their lifetimes, which would smooth peaks and dips, are left out.", "A reflectance is a flat surface's at normal incidence, and the colour is that of its mirror reflection in daylight. They and ε are means over polarisations. The film is free-standing and has that mean ε, and the sunlight is AM1.5G. The sphere is far smaller than the wavelength, and a value for a range is a mean over photon energy. The dip is the lowest clear local minimum from 390 to 750 nm, and its place is only rough.", "The lowest plasmon is taken as the first energy at which ε₁ rises through zero with an ε₂ under 2, or under 5 if that zero is sharp. The strongest peak of energy loss can lie far higher. Over 8 eV ε₁ often grazes zero, so the plasmon can be many eV wide, and another zero could have counted. Its energy hasn't been tested against measurement."], "structure": {"cell": {"a": 4.798, "c": 7.627}, "sites": [["Sr", "1a", 0, 0, 0], ["Zn", "2h", 0.5, 0.5, 0.1585], ["Ga", "1b", 0, 0, 0.5], ["Ga", "1d", 0.5, 0.5, 0.5], ["Ga", "4i", 0, 0.5, 0.317]], "relaxed_in": "r²SCAN", "starting_structure": "a calculated one from the Alexandria database"}, "values": {"unscreened_plasma_energy_of_free_electrons_eV": 7.49, "least_unscreened_plasma_energy_over_polarisations_eV": 3.59, "polarisation_of_plasmon_and_onset": "across c", "lowest_plasmon_eV": 12.84, "interband_onset_eV": null, "reflectance_percent": {"450 nm": 77, "550 nm": 76, "633 nm": 75, "650 nm": 74}, "permittivity_at_633_nm": {"ε1": -12, "ε2": 33}, "dip_in_reflectance": {"wavelength_nm": 660, "reflectance_percent": 74}, "interband_ε2": {"0.5 eV": 120, "0.75 eV": 54, "1 eV": 38, "1.25 eV": 29, "1.5 eV": 23, "2 eV": 32, "3 eV": 15, "5 eV": 3.3}, "plasmonic_quality_−ε1/ε2_at_633_nm": 0.37, "colour_CIELAB": {"L*": 90, "a*": 0, "b*": -1, "C*": 1}, "sunlight_absorbed_by_an_opaque_piece_percent": 23, "daylight_through_a_10_nm_film_percent": 13, "width_of_hyperbolic_range_eV": 0.27, "absorption_of_a_small_sphere_in_water_um2_per_um3": {"400 to 700 nm": 6.3, "700 to 1350 nm": 1.8}, "mean_interband_ε2_from_800_to_2500_nm": 46}, "ground_state": {"method": "r²SCAN", "program": "dft", "energy_above_hull_meV_per_atom": 125, "magnetic_order": "none"}, "notes_on_the_results": {"notes": ["The free electrons' plasma energy is 7.49 eV (8.8 across c and 3.6 along c). The plasmon is given for light polarised across c, where the crystal conducts best. With the transitions between bands, the lowest plasmon lies at 12.84 eV, where that polarisation's ε₁ rises through zero and ε₂, with the free electrons' part, is 0.21.", "Up to 8 eV, the mean ε₂ of the transitions between bands has a local peak of 32 at 2.0 eV. For light polarised across c, the ε₂ of the transitions between bands is already over 1 at 0.3 eV, the lowest energy that is looked at, so no onset is given. A clear window, in which it stays under 1 just above the plasmon, is looked for only where the plasmon lies under 5 eV.", "At 633 nm, by axis, ε is −29 + 24i across c and 21 + 49i along c. Depending on the polarisation, it reflects 80% across c and 63% along c, a contrast of 17 points.", "The absorption of a small sphere of it in water has no strong, clear peak between 0.5 and 5 eV, but rises to 70 μm² per μm³ by 5 eV. The sphere's plasmon needs ε₁ near −3.5 and a small ε₂.", "From 1.33 eV to 1.60 eV the crystal is hyperbolic: ε₁ is negative for one polarisation and positive for another, and in both larger in size than ε₂. The loss matters least at 1.48 eV, where ε is −50 + 25i across c and 27 + 24i along c. Its lower end is set by the positive ε₁, and just beyond it ε is 21 + 21i along c. Its upper end is set by the positive ε₁, and just beyond it ε is 30 + 30i along c."]}, "run_times": {"this_property": ["r²SCAN single point with independent-particle optics (9 atoms, 384 k-points, 192-point k-mesh for the optics, 114 bands, k·p interpolation between the k-points): 93 s on 4 vCPUs (AMD EPYC)."]}}